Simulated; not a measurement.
{"formula": "LaMg5Ni2", "space_group": "Immm", "property": "electric field gradients and quadrupole couplings", "method": {"name": "r²SCAN", "program": "our DFT code", "known_error": "In our tests on 74 crystals, 83 quadrupole couplings of various elements lay typically 10% from the measured ones, and within 25% four times in five, though small ones can be far off."}, "notes": ["The gradients are for atoms at rest. Vzz is the tensor's principal value of largest size. A coupling is the size of eQVzz/h, for the isotope's tabulated quadrupole moment Q (Stone, IAEA, INDC(NDS)-0833, 2021). A site's number counts its element's sites in the structure's order.", "The gradient at Ni is less sure than the known error says. In our repeats of gradients over 0.3 × 10²¹ V/m² that passed our other checks, our DFT code's and VASP's sizes differed by over a quarter at 17 of 48 sites of Ni and 12 of 44 of Ir, against 4% of all others."], "caution": "Some of these results are doubtful; see the notes after them.", "structure": {"cell": {"a": 4.149, "b": 8.147, "c": 9.787}, "sites": [["La", "2a", 0, 0, 0], ["Mg", "2d", 0.5, 0, 0.5], ["Mg", "8l", 0, 0.1836, 0.3353], ["Ni", "4j", 0.5, 0, 0.2311]], "relaxed_in": "r²SCAN", "starting_structure": "a calculated one from the Alexandria database"}, "values": {"sites": {"La": {"Vzz_1e21_V_per_m2": 10.0, "asymmetry": 0.17, "Vzz_axis": "along b", "isotope": "139La", "quadrupole_coupling_size_MHz": 50.0, "highest_NQR_line_MHz": 10.7}, "Mg1": {"Vzz_1e21_V_per_m2": -1.49, "asymmetry": 0.06, "isotope": "25Mg", "quadrupole_coupling_size_MHz": 7.18, "highest_NQR_line_MHz": 2.15}, "Mg2": {"Vzz_1e21_V_per_m2": -1.12, "asymmetry": 0.73, "isotope": "25Mg", "quadrupole_coupling_size_MHz": 5.37, "highest_NQR_line_MHz": 1.48}, "Ni": {"Vzz_1e21_V_per_m2": -1.59, "asymmetry": 0.56, "isotope": "61Ni", "quadrupole_coupling_size_MHz": 6.24, "highest_NQR_line_MHz": 3.28}}}, "ground_state": {"method": "r²SCAN", "program": "our DFT code", "energy_above_hull_meV_per_atom": 39, "magnetic_order": "none"}, "notes_on_the_results": {"notes": ["At Mg1, Mg2 and Ni, a coarser mesh of k-points may change the gradient by up to a quarter, or by 0.04 × 10²¹ V/m² where it is small."]}, "run_times": {"this_property": ["Our DFT code, r²SCAN single point with electric field gradients, 2 runs (8 atoms): 13 s (1,152 k-points) and 17 s (2,400 k-points) on 16 vCPUs (AMD EPYC)."]}}